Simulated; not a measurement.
{"formula": "Ba2PdIrO6", "space_group": "C2/m", "property": "electric field gradients and quadrupole couplings", "method": {"name": "r²SCAN", "program": "dft", "known_error": "These runs use the DFT code's usual PAW data, as the ground state did."}, "notes": ["The gradients are for atoms at rest. Vzz is the tensor's principal value of largest size. A coupling is the size of eQVzz/h, for the isotope's tabulated quadrupole moment Q (Stone, IAEA, INDC(NDS)-0833, 2021). A site's number counts its element's sites in the structure's order.", "Spin–orbit coupling is left out, which can move the gradients at and beside Ir. In our tests it moved some heavy elements' by next to nothing, and Bi's in Bi₂Se₃ by over half.", "The gradients are those of the magnetic state, whose order, uneven filling of the orbitals or slight distortion can give a site a gradient or an asymmetry that the structure's symmetry forbids. Where it makes a site's atoms differ, the largest is given. An NQR line leaves out the hyperfine field of that order, which would split it.", "The gradient at Ir depends on how its open d shell is filled, which spin–orbit coupling, left out here, can change. In our tests on four salts of Fe with nearly degenerate d orbitals, the splittings were mostly 1.6 to 3 times too large.", "The remaining notes are on the crystal's structure and ground state.", "The magnetic orders were compared without spin–orbit coupling, which is strong on Ir, and can change which is lowest.", "r²SCAN can choose the wrong magnetic order, or give one to a crystal that really has none."], "caution": "The crystal's structure or ground state is in some doubt; see the notes after the results.", "structure": {"cell": {"a": 9.988, "b": 5.729, "c": 5.319, "beta": 99.67}, "sites": [["Ba", "4i", 0.333, 0, 0.2556], ["Pd", "2a", 0, 0, 0], ["Ir", "2c", 0, 0, 0.5], ["O", "4i", 0.1547, 0, 0.7958], ["O", "8j", 0.079, 0.2303, 0.281]], "relaxed_in": "r²SCAN", "starting_structure": "a calculated one from the Alexandria database"}, "values": {"sites": {"Ba": {"Vzz_1e21_V_per_m2": 10.3, "asymmetry": 0.04, "isotope": "137Ba", "quadrupole_coupling_size_MHz": 58.9, "highest_NQR_line_MHz": 29.5}, "Pd": {"Vzz_1e21_V_per_m2": null}, "Ir": {"Vzz_1e21_V_per_m2": 33.3, "asymmetry": 0.4, "Vzz_axis": "at 41° to its shortest bond (to O)", "isotope": "191Ir", "quadrupole_coupling_size_MHz": 656, "highest_NQR_line_MHz": 337}, "O1": {"Vzz_1e21_V_per_m2": -12.6, "asymmetry": 0.43, "isotope": "17O", "quadrupole_coupling_size_MHz": 7.78, "highest_NQR_line_MHz": 2.26}, "O2": {"Vzz_1e21_V_per_m2": -13.0, "asymmetry": 0.5, "isotope": "17O", "quadrupole_coupling_size_MHz": 8.07, "highest_NQR_line_MHz": 2.32}}}, "ground_state": {"method": "r²SCAN", "program": "dft", "energy_above_hull_meV_per_atom": 72, "magnetic_order": "antiferromagnetic", "kind_of_order_is_decided_in_this_method": false}, "notes_on_the_results": {"notes": ["In 10²¹ V/m², Vzz comes out as +10.4 (asymmetry 0.09) at Pd. That isn't given as a value, since it's what is left of large parts that cancel, on which our codes have disagreed.", "By Löwdin's projections in the DFT code, Ir's d orbitals hold 7.01 electrons, and dxy + dx²−y² − (dxz + dyz)/2 − dz² is +0.61, with z along the axis of Vzz. These counts move charge from anions to cations, so they compare only between sites with like neighbours, and to about 0.03 electron. A positive imbalance makes Vzz more positive, but uneven p orbitals, which aren't counted, often outweigh it.", "The gradient at Ir is less sure than the known error says.", "The remaining notes are on the crystal's structure and ground state.", "The crystal's relaxation began in space group P-3m1 with 10 atoms in the primitive cell, and didn't keep that symmetry.", "The magnetic order is undecided, since the lowest states are too close to rank with confidence.", "Without a U, the gap in r²SCAN of a compound with moments on an open d shell can be several times too narrow.", "We don't give the band gap with spin–orbit coupling, which is in doubt."]}, "run_times": {"this_property": ["r²SCAN single point with electric field gradients (20 atoms, 500 k-points, spin-polarised): 3.4 min on 16 vCPUs (Intel Xeon).", "r²SCAN single point (20 atoms, 500 k-points, spin-polarised): 2.2 min on 16 vCPUs (AMD EPYC).", "Together these used 90 vCPU-minutes."]}}